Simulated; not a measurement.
{"formula": "Ba2PdAg", "space_group": "P4/mmm", "property": "electric field gradients and quadrupole couplings", "method": {"name": "r²SCAN", "program": "our DFT code", "known_error": "In our tests on 74 crystals, 83 quadrupole couplings of various elements lay typically 10% from the measured ones, and within 25% four times in five, though small ones can be far off."}, "notes": ["The gradients are for atoms at rest. Vzz is the tensor's principal value of largest size. A coupling is the size of eQVzz/h, for the isotope's tabulated quadrupole moment Q (Stone, IAEA, INDC(NDS)-0833, 2021).", "The gradient at Pd is what is left of large parts that cancel. In our repeats of gradients over 0.3 × 10²¹ V/m² that passed our other checks, our DFT code's and VASP's sizes differed by over a quarter at 3 of 36 sites of Pd and 12 of 55 of Pt."], "caution": "Some of these results are doubtful; see the notes after them.", "values": {"sites": {"Ba": {"Vzz_1e21_V_per_m2": -0.07, "asymmetry": 0.0, "Vzz_axis": "along c (towards a neighbouring Ba)", "isotope": "137Ba", "quadrupole_coupling_size_MHz": 0.383, "highest_NQR_line_MHz": 0.191}, "Pd": {"Vzz_1e21_V_per_m2": -0.31, "asymmetry": 0.0, "isotope": "105Pd", "quadrupole_coupling_size_MHz": 4.95, "highest_NQR_line_MHz": 1.48}, "Ag": {"Vzz_1e21_V_per_m2": 1.99, "asymmetry": 0.0}}}, "structure": {"cell": {"a": 3.953, "c": 7.98}, "sites": [["Ba", "2g", 0, 0, 0.2326], ["Pd", "1c", 0.5, 0.5, 0], ["Ag", "1d", 0.5, 0.5, 0.5]], "relaxed_in": "r²SCAN", "starting_structure": "a calculated one from the Alexandria database"}, "ground_state": {"method": "r²SCAN", "program": "our DFT code", "energy_above_hull_meV_per_atom": 35, "magnetic_order": "none"}, "notes_on_the_results": {"notes": ["At Ba, a coarser mesh of k-points changes the gradient by 19%.", "At Pd and Ag, a coarser mesh of k-points may change the gradient by up to a quarter, or by 0.04 × 10²¹ V/m² where it is small.", "The remaining notes are on the crystal's structure and ground state.", "Another structure of this formula, one from OQMD in space group P2_1/m, lies 33 meV per atom below the crystal."]}, "run_times": {"this_property": ["Our DFT code, r²SCAN single point with electric field gradients (4 atoms, 7,840 k-points): 24 s on 16 vCPUs (Intel Xeon).", "Our DFT code, r²SCAN single point with electric field gradients (4 atoms, 3,150 k-points): 36 s on 4 vCPUs (Intel Xeon).", "Together these used 8.8 vCPU-minutes."]}}